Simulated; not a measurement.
{"formula": "Ba2SrTe3", "space_group": "P-3m1", "property": "phonon spectrum", "method": {"name": "harmonic phonons by finite displacements in r²SCAN+rVV10", "program": "The DFT code for the forces and phonopy 4.13 for the interpolation, with our own scripts for the force constants and sums", "known_error": "In our tests of r²SCAN on insulators without moments, the highest optical frequency at Γ, without any longitudinal shift, was typically 1.3% from the measured one (91 crystals) and the entropy at 298 K 1.2% (62), with nine in ten within about 6 and 4%, but one soft polar mode was 30% too low."}, "notes": ["The force constants are from frozen waves at 4 distinct wavevectors, on a superlattice that is at least 9 Å across.", "The LO–TO splitting is from Born charges and ε∞ found by perturbation theory with r²SCAN.", "The optical frequencies at Γ are without the shift of the longitudinal modes.", "On a superlattice under 10 Å across the displacements may be off by 5% or more, since it has few of the long waves on which they rest.", "The sums over the modes are given whether or not the crystal survives to each temperature, and leave out anharmonicity and thermal expansion.", "An instability between the calculated wavevectors could be missed, as could a weak one to a uniform strain.", "The Debye temperature is that of a Debye spectrum with the same mean frequency, and can lie far from the usual one, which rests on the sound waves.", "The dispersion's lines are in the reciprocal axes of the conventional cell, and run from Γ up to the wave that doubles the primitive cell. A point with * is interpolated, which is least sure for the lowest branches, and can make a real mode imaginary. At ζ = 0 the longitudinal modes have their shift for that direction. On a superlattice under 10 Å across, a low mode with * can be off by half or more, as one was in our test of HfVGe.", "The values leave out spin–orbit coupling.", "The remaining notes are on the crystal's structure and ground state.", "The gap in r²SCAN+rVV10 is typically 20 to 30% too narrow, by our tests.", "With spin–orbit coupling a gap in r²SCAN+rVV10 is usually too narrow, so it needn't be nearer the real one than the gap without."], "values": {"has_imaginary_modes": false, "highest_frequency_cm-1": 153, "optical_frequencies_at_gamma_cm-1": [58, 58, 62, 62, 80, 83, 93, 93, 96, 96, 105, 110, 110, 132, 144], "highest_longitudinal_frequency_at_gamma_cm-1": 153, "frequencies_at_zone_boundary_cm-1": {"A": [31, 31, 33, 33, 42, 45, 79, 79, 84, 84, 99, 99, 104, 110, 110, 124, 142, 153], "M": [44, 44, 63, 68, 69, 72, 80, 82, 86, 93, 97, 103, 104, 108, 111, 115, 116, 129], "L": [48, 54, 56, 61, 71, 75, 80, 84, 84, 84, 101, 103, 107, 110, 111, 113, 114, 130]}, "dispersion_cm-1": {"(ζ, 0, 0)": {"ζ = 0": [0, 0, 0, 58, 58, 62, 62, 80, 83, 93, 93, 96, 99, 105, 110, 132, 144, 150], "ζ = 1/8*": [22, 22, 34, 52, 53, 63, 69, 85, 87, 88, 92, 99, 104, 106, 111, 126, 138, 148], "ζ = 1/4*": [41, 43, 49, 52, 56, 65, 76, 82, 88, 93, 99, 101, 101, 111, 112, 115, 124, 142], "ζ = 3/8*": [45, 48, 56, 62, 63, 73, 77, 88, 88, 93, 95, 100, 104, 108, 112, 115, 116, 134], "ζ = 1/2": [44, 44, 63, 68, 69, 72, 80, 82, 86, 93, 97, 103, 104, 108, 111, 115, 116, 129]}, "(ζ, ζ, 0)": {"ζ = 0": [0, 0, 0, 58, 58, 62, 62, 80, 83, 93, 93, 96, 99, 105, 110, 132, 144, 150], "ζ = 1/6*": [40, 50, 50, 56, 66, 70, 71, 82, 82, 93, 100, 101, 107, 109, 113, 114, 121, 137], "ζ = 1/4*": [53, 55, 58, 68, 69, 76, 76, 79, 82, 92, 98, 101, 107, 109, 112, 114, 118, 123], "ζ = 1/3*": [59, 59, 62, 64, 64, 69, 86, 88, 88, 94, 94, 98, 104, 108, 108, 117, 118, 118], "ζ = 1/2": [44, 44, 63, 68, 69, 72, 80, 82, 86, 93, 97, 103, 104, 108, 111, 115, 116, 129]}, "(0, 0, ζ)": {"ζ = 0": [0, 0, 0, 58, 58, 62, 62, 80, 84, 93, 93, 96, 96, 110, 110, 132, 139, 153], "ζ = 1/8*": [8, 8, 11, 53, 53, 66, 66, 73, 90, 92, 92, 97, 97, 110, 110, 131, 140, 153], "ζ = 1/4*": [16, 16, 22, 47, 47, 64, 72, 72, 89, 89, 97, 98, 98, 110, 110, 128, 141, 153], "ζ = 3/8*": [24, 24, 33, 40, 40, 54, 76, 76, 86, 86, 99, 99, 102, 110, 110, 126, 142, 153], "ζ = 1/2": [31, 31, 33, 33, 42, 45, 79, 79, 84, 84, 99, 99, 104, 110, 110, 124, 142, 153]}}, "density_of_states": {"bin_width_cm-1": 10, "percent_of_modes": [0, 0, 1, 2, 6, 9, 11, 9, 11, 13, 15, 14, 4, 3, 1, 0]}, "mean_frequency_cm-1": 87, "mean_frequency_by_element_cm-1": {"Ba": 83, "Sr": 101, "Te": 85}, "debye_temperature_of_the_mean_frequency_K": 167, "widest_gap_cm-1": 0, "zero_point_energy_meV_per_atom": 16.2, "vibrational_free_energy_meV_per_atom": {"50 K": 15, "100 K": 6, "200 K": -26, "298 K": -71, "600 K": -251, "1000 K": -551}, "vibrational_entropy_J_per_K_mol_atoms": {"50 K": 9.3, "100 K": 22.4, "200 K": 38.5, "298 K": 48.2, "600 K": 65.5, "1000 K": 78.2}, "isochoric_heat_capacity_J_per_K_mol_atoms": {"50 K": 15.2, "100 K": 21.7, "200 K": 24.1, "298 K": 24.5, "600 K": 24.8, "1000 K": 24.9}, "isochoric_specific_heat_at_298_K_J_per_g_K": 0.198, "mean_on_site_force_constant_N_per_m": {"Ba": 62, "Sr": 57, "Te": 58}, "rms_displacement_along_one_axis_at_298_K_Å": {"Ba": 0.109, "Sr": 0.111, "Te": 0.109}, "rms_displacement_along_one_axis_at_0_K_Å": {"Ba": 0.041, "Sr": 0.046, "Te": 0.042}, "rms_displacement_by_axis_at_298_K_Å": {"Ba": {"c": 0.111, "perpendicular to c": 0.108}, "Sr": {"c": 0.111, "perpendicular to c": 0.111}, "Te": {"c": 0.11, "perpendicular to c": 0.109}}}, "structure": {"cell": {"a": 4.876, "c": 11.961}, "sites": [["Ba", "2d", "1/3", "2/3", 0.3277], ["Sr", "1a", 0, 0, 0], ["Te", "1b", 0, 0, 0.5], ["Te", "2d", "1/3", "2/3", 0.8446]], "relaxed_in": "r²SCAN+rVV10", "starting_structure": "a calculated one from the Open Quantum Materials Database"}, "ground_state": {"method": "r²SCAN+rVV10", "program": "dft", "energy_above_hull_meV_per_atom": 6, "magnetic_order": "none"}, "notes_on_the_results": {"notes": ["The zone's boundary is listed only where a wave doubles the cell. The softest mode there has 54% of its kinetic energy on Ba and 46% on Te, and moves the atoms mostly perpendicular to c. Te moves furthest.", "The spectrum has no gap wider than 6 cm⁻¹."]}, "run_times": {"this_property": ["r²SCAN+rVV10 single point (6 atoms, 192 k-points): 8 s on 4 vCPUs (AMD EPYC).", "r²SCAN+rVV10 single point, 25 runs: from 12 s (6 atoms, 192 k-points) to 25 s (12 atoms, 96 k-points) on 16 vCPUs (AMD EPYC), summing to 7.5 min.", "r²SCAN DFPT permittivity and Born charges with their ground state (6 atoms, 72 k-points, further k-points of its own for the field's response): 20 s on 4 vCPUs (AMD EPYC).", "phonopy, phonon spectrum and thermal properties from given force constants (6 atoms): 2 s on 4 vCPUs (AMD EPYC).", "phonopy, phonon density of states from given force constants (6 atoms): 2 s on 4 vCPUs (AMD EPYC).", "phonopy, phonon dispersion from given force constants (6 atoms): 2 s on 4 vCPUs (AMD EPYC).", "Together these used 2.0 vCPU-hours."]}}